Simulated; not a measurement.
{"series": "ZrO2 with 1 Zn on cation sites and 1 anion vacancy, in a cell of 32 formula units, as a (111) film", "what_changes": "the strain", "about": "These values are gathered from the members' own records, and the series may have further members that aren't given here. A pair of members is compared in the methods that have both. The methods disagree on it if two put it in opposite orders, each by more than any stated margin, and it's otherwise too close to tell if one is within that margin. Signs are counted likewise. A percentage is null where the mean size is within the margin. Agreement between methods doesn't show that they're right.", "quantities": [{"quantity": "the monoclinic (P2₁/c) phase's energy over that of the polar phase in the film's named orientation, in meV per formula unit"}, {"quantity": "the tetragonal (P4₂/nmc) phase's energy over that of the polar phase in the film's named orientation, in meV per formula unit"}, {"quantity": "the best-oriented polar phase's energy over that of the polar phase in the film's named orientation, in meV per formula unit"}, {"quantity": "the polar phase's gap, in eV", "methods_and_checks": ["DFT, from structures that the learned potential PET-MAD proposed. Each semilocal functional has its own relaxations, and any other method is a single point on those of r²SCAN+rVV10. A film is a bulk cell, strained from its own composition's stress-free polar phase. The gap counts a defect's level. The nearest checks against measurements follow. The HSE06 gap, against a film of Hf0.5Zr0.5O2: 6% too high on 1 value (mark 10%). This met our marks."], "agreement": {"margin": 0.03, "all methods": {"on_each_pair's_order": {"agree": 0, "disagree": 0, "too_close_to_tell": 3}}}}, {"quantity": "the barrier to uniform reversal by the tetragonal structure, in meV per formula unit"}, {"quantity": "the barrier to uniform reversal across the cation planes, in meV per formula unit"}, {"quantity": "the barrier on the lowest free path found, in meV per formula unit"}, {"quantity": "the polarisation that reverses by the tetragonal structure, in μC/cm²", "methods_and_checks": ["DFT, from structures that the learned potential PET-MAD proposed. Each semilocal functional has its own relaxations, and any other method is a single point on those of r²SCAN+rVV10. A film is a bulk cell, strained from its own composition's stress-free polar phase. The nearest checks against measurements follow, for r²SCAN+rVV10. The polarisation by the tetragonal route, against spontaneous ones inferred from Y-doped HfO2 films: 12% off on 3 values (mark 20%). This met our marks. That polarisation, against √3 times the remanent one of (111) HfO2 films with Ce, Y or Zr: 2.1 times as large on 5 values (mark 20%); the changes are 46% off; 2 of 2 go the right way. This missed our marks. A remanent value counts only the part of a film that is polar and switches."], "agreement": {"margin": 0.3, "all methods": {"on_each_pair's_order": {"agree": 3, "disagree": 0}}}}, {"quantity": "the polarisation that reverses across the cation planes, in μC/cm²", "methods_and_checks": ["DFT, from structures that the learned potential PET-MAD proposed. Each semilocal functional has its own relaxations, and any other method is a single point on those of r²SCAN+rVV10. A film is a bulk cell, strained from its own composition's stress-free polar phase. The nearest checks against measurements follow, for r²SCAN+rVV10. The polarisation by the tetragonal route, against spontaneous ones inferred from Y-doped HfO2 films: 12% off on 3 values (mark 20%). This met our marks. That polarisation, against √3 times the remanent one of (111) HfO2 films with Ce, Y or Zr: 2.1 times as large on 5 values (mark 20%); the changes are 46% off; 2 of 2 go the right way. This missed our marks. A remanent value counts only the part of a film that is polar and switches."], "agreement": {"margin": 0.3, "all methods": {"on_each_pair's_order": {"agree": 3, "disagree": 0}}}}]}